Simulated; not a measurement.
{"formula": "BAsO3", "space_group": "P2_1/c", "property": "electric field gradients and quadrupole couplings", "method": {"name": "r²SCAN+rVV10", "program": "dft", "known_error": "In our tests on 74 crystals, 83 quadrupole couplings of various elements lay typically 10% from the measured ones, and within 25% four times in five, though small ones can be far off."}, "notes": ["The gradients are for atoms at rest. Vzz is the tensor's principal value of largest size. A coupling is the size of eQVzz/h, for the isotope's tabulated quadrupole moment Q (Stone, IAEA, INDC(NDS)-0833, 2021). A site's number counts its element's sites in the structure's order.", "The remaining notes are on the crystal's structure and ground state.", "The gap in r²SCAN+rVV10 is typically 20 to 30% too narrow, by our tests."], "caution": "Some of these results are doubtful; see the notes after them.", "structure": {"cell": {"a": 6.453, "b": 4.891, "c": 8.257, "beta": 106.56}, "sites": [["B", "4e", 0.2085, 0.2431, 0.1276], ["As", "4e", 0.234, 0.6528, 0.3826], ["O", "4e", 0.0536, 0.0861, 0.1684], ["O", "4e", 0.2723, 0.4954, 0.1972], ["O", "4e", 0.31, 0.151, 0.0133]], "relaxed_in": "r²SCAN+rVV10", "starting_structure": "a calculated one from the Open Quantum Materials Database"}, "values": {"sites": {"B": {"Vzz_1e21_V_per_m2": 2.57, "asymmetry": 0.09, "isotope": "11B", "quadrupole_coupling_size_MHz": 2.52, "highest_NQR_line_MHz": 1.26}, "As": {"Vzz_1e21_V_per_m2": -28.1, "asymmetry": 0.1, "Vzz_axis": "at 59° to its shortest bond (to O)", "isotope": "75As", "quadrupole_coupling_size_MHz": 211, "highest_NQR_line_MHz": 106}, "O1": {"Vzz_1e21_V_per_m2": 10.9, "asymmetry": 0.98, "isotope": "17O", "quadrupole_coupling_size_MHz": 6.75, "highest_NQR_line_MHz": 1.79}, "O2": {"Vzz_1e21_V_per_m2": 10.6, "asymmetry": 0.26, "isotope": "17O", "quadrupole_coupling_size_MHz": 6.55, "highest_NQR_line_MHz": 1.94}, "O3": {"Vzz_1e21_V_per_m2": 9.63, "asymmetry": 0.12, "isotope": "17O", "quadrupole_coupling_size_MHz": 5.96, "highest_NQR_line_MHz": 1.78}}}, "ground_state": {"method": "r²SCAN+rVV10", "program": "dft", "energy_above_hull_meV_per_atom": 44, "magnetic_order": "none"}, "notes_on_the_results": {"notes": ["Among the atoms of As, Vzz lies along 2 different directions.", "By Löwdin's projections, As's p orbital along the axis of Vzz holds 0.93 electrons, and the two across it 0.53 each on average. These counts move charge from anions to cations, so they compare only between sites with like neighbours, and to about 0.03 electron. In our tests such counts followed large changes of a gradient, but not always those of about 10%.", "Where the asymmetry is near 1, Vzz's sign and axis say little."]}, "run_times": {"this_property": ["r²SCAN+rVV10 single point with electric field gradients (20 atoms, 150 k-points): 9 s on 16 vCPUs (AMD EPYC).", "r²SCAN+rVV10 single point (20 atoms, 150 k-points): 13 s on 16 vCPUs (AMD EPYC).", "Together these used 5.9 vCPU-minutes."]}}